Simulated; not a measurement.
{"formula": "Y5Ru4Pd", "space_group": "P4/mmm", "property": "electric field gradients and quadrupole couplings", "method": {"name": "r²SCAN", "program": "our DFT code", "known_error": "In our tests on 74 crystals, 83 quadrupole couplings of various elements lay typically 10% from the measured ones, and within 25% four times in five, though small ones can be far off."}, "notes": ["The gradients are for atoms at rest. Vzz is the tensor's principal value of largest size. A coupling is the size of eQVzz/h, for the isotope's tabulated quadrupole moment Q (Stone, IAEA, INDC(NDS)-0833, 2021). A site's number counts its element's sites in the structure's order.", "The gradient at Pd is what is left of large parts that cancel. In our repeats of gradients over 0.3 × 10²¹ V/m² that passed our other checks, our DFT code's and VASP's sizes differed by over a quarter at 3 of 36 sites of Pd and 12 of 55 of Pt."], "caution": "Some of these results are doubtful; see the notes after them.", "structure": {"cell": {"a": 3.417, "c": 17.002}, "sites": [["Y", "1a", 0, 0, 0], ["Y", "2g", 0, 0, 0.198], ["Y", "2g", 0, 0, 0.3943], ["Ru", "2h", 0.5, 0.5, 0.0996], ["Ru", "2h", 0.5, 0.5, 0.3005], ["Pd", "1d", 0.5, 0.5, 0.5]], "relaxed_in": "r²SCAN", "starting_structure": "a calculated one from the Alexandria database"}, "values": {"sites": {"Y1": {"Vzz_1e21_V_per_m2": 0.68, "asymmetry": 0.0}, "Y2": {"Vzz_1e21_V_per_m2": null}, "Y3": {"Vzz_1e21_V_per_m2": 2.05, "asymmetry": 0.0}, "Ru1": {"Vzz_1e21_V_per_m2": -0.57, "asymmetry": 0.0, "isotope": "101Ru", "quadrupole_coupling_size_MHz": 6.37, "highest_NQR_line_MHz": 1.91}, "Ru2": {"Vzz_1e21_V_per_m2": 2.12, "asymmetry": 0.0, "isotope": "101Ru", "quadrupole_coupling_size_MHz": 23.5, "highest_NQR_line_MHz": 7.06}, "Pd": {"Vzz_1e21_V_per_m2": -4.91, "asymmetry": 0.0, "Vzz_axis": "along c", "isotope": "105Pd", "quadrupole_coupling_size_MHz": 78.4, "highest_NQR_line_MHz": 23.5}}}, "ground_state": {"method": "r²SCAN", "program": "our DFT code", "energy_above_hull_meV_per_atom": 17, "magnetic_order": "none"}, "notes_on_the_results": {"notes": ["In 10²¹ V/m², Vzz comes out as +0.06 (asymmetry 0.00) at Y2. That isn't given as a value, since it changes much with the k-points.", "By Löwdin's projections, Pd's d orbitals hold 9.35 electrons, and dxy + dx²−y² − (dxz + dyz)/2 − dz² is +0.04, with z along the axis of Vzz. These counts move charge from anions to cations, so they compare only between sites with like neighbours, and to about 0.03 electron. A positive imbalance makes Vzz more positive, but uneven p orbitals, which aren't counted, often outweigh it.", "At Y1, Y3, Ru1 and Ru2, a coarser mesh of k-points may change the gradient by up to a quarter, or by 0.04 × 10²¹ V/m² where it is small."]}, "run_times": {"this_property": ["Our DFT code, r²SCAN single point with electric field gradients, 2 runs (10 atoms): 10 s (1,014 k-points) and 19 s (2,028 k-points) on 16 vCPUs (AMD EPYC).", "Our DFT code, r²SCAN single point (10 atoms, 400 k-points): 30 s on 4 vCPUs (AMD EPYC).", "Together these used 9.7 vCPU-minutes."]}}